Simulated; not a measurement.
{"formula": "RbLiTlI3", "space_group": "P2_1/m", "property": "relaxed structure and formation energy", "method": {"name": "r²SCAN+rVV10", "program": "our DFT code"}, "notes": ["A learned potential took the relaxation's first steps, and DFT finished it. No distortion of lower symmetry was looked for, except any that an order of spins or orbitals brings, so the crystal may be unstable against one.", "The values with spin–orbit coupling rest on a further run, with no atom moved. All the others leave it out. In our tests on six compounds, our DFT code and VASP differed by 0.01 eV per atom on average in the coupling's effect on the formation energy.", "The hull is built from a list of measured and predicted phases of these elements, in the same method. Most of those were relaxed by a learned potential and then loosely by DFT, which in a few left the potential's cell as it was.", "Without spin–orbit coupling, which lowers free atoms of Tl, Pb, Bi and Po, the cohesive energy is too high.", "A label such as I1 counts that element's sites, in the structure's order.", "The formation energy is relative to bcc Rb, bcc Li, hcp Tl and solid I₂.", "Our list of phases has no other structure of this formula, so none was compared.", "Without spin–orbit coupling, the gap in r²SCAN+rVV10 of a halide of Tl or Pb is typically about 10% too narrow.", "With spin–orbit coupling a gap in r²SCAN+rVV10 is usually too narrow, so it needn't be nearer the real one than the gap without."], "caution": "Some of these results are doubtful; see the notes after them.", "values": {"formation_energy_eV_per_atom": -1.238, "energy_above_hull_meV_per_atom": 35, "cohesive_energy_eV_per_atom": 2.77, "band_gap_eV": 3.45, "gap_is_direct": false, "least_direct_gap_eV": 3.53, "density_g_per_cm3": 4.61, "volume_Å3_per_atom": 40.64, "magnetic_order": "none", "formation_energy_with_spin_orbit_eV_per_atom": -1.201, "band_gap_with_spin_orbit_eV": 3.1, "least_direct_gap_with_spin_orbit_eV": 3.13, "dimensions_of_bonding": 3, "is_polar": false, "nearest_neighbours_Å": {"Li–I": 2.7, "Tl–I": 3.44, "Rb–I": 3.6}, "neighbours": {"Rb": "7 I (2 at 3.60, 3 at 3.72 and 2 at 3.85 Å)", "Li": "4 I (1 at 2.70, 1 at 2.80 and 2 at 2.81 Å) [LiI₄ tetrahedron, angles 102 to 118°]", "Tl": "6 I (3 at 3.44, 2 at 3.49 and 1 at 3.60 Å) [TlI₆ octahedron, angles 81 to 106°]", "I1": "1 Li at 2.70 Å, 2 Tl at 3.49 Å and 3 Rb at 3.72 Å", "I2": "3 Tl at 3.44 Å and 2 Rb at 3.60 Å", "I3": "3 Li (1 at 2.80 and 2 at 2.81 Å), 1 Tl at 3.60 Å and 2 Rb at 3.85 Å"}, "shortest_distances_of_other_pairs_Å": {"Li–Li": 3.53}, "lowest_mixture_of_other_formulas": [{"formula": "Rb2LiI3", "space_group": "Pnma", "share_of_atoms": 0.5, "formation_energy_eV_per_atom": -1.609, "structure_is_from": "Alexandria"}, {"formula": "TlI", "space_group": "Cmcm", "share_of_atoms": 0.333, "formation_energy_eV_per_atom": -0.724, "structure_is_from": "the Materials Project"}, {"formula": "LiI", "space_group": "Fm-3m", "share_of_atoms": 0.167, "formation_energy_eV_per_atom": -1.365, "structure_is_from": "the Materials Project"}], "energy_above_that_mixture_meV_per_atom": 35}, "structure": {"cell": {"a": 10.087, "b": 4.803, "c": 10.482, "beta": 106.21}, "sites": [["Rb", "2e", 0.1922, 0.25, 0.2399], ["Li", "2e", 0.0955, 0.25, 0.6118], ["Tl", "2e", 0.6474, 0.25, 0.1226], ["I", "2e", 0.0994, 0.25, 0.8706], ["I", "2e", 0.548, 0.25, 0.7805], ["I", "2e", 0.8141, 0.25, 0.4749]], "relaxed_in": "r²SCAN+rVV10", "before_relaxation": {"source": "a calculated one from the Alexandria database", "space_group": "P2_1/m", "cell": {"a": 10.728, "b": 4.84, "c": 10.876, "beta": 99.73}, "sites": [["Rb", "2e", 0.168, 0.25, 0.2047], ["Li", "2e", 0.0867, 0.25, 0.5968], ["Tl", "2e", 0.6465, 0.25, 0.1547], ["I", "2e", 0.1048, 0.25, 0.85], ["I", "2e", 0.5862, 0.25, 0.8391], ["I", "2e", 0.8277, 0.25, 0.4976]]}}, "notes_on_the_results": {"notes": ["The crystal's relaxation moved far from the starting structure.", "Through its 4 I, Li shares edges with 2 Li and 2 Tl, and corners with 2 Li (Li–I–Li 118°) and 1 Tl. Through its 6 I, Tl shares edges with 2 Li and 4 Tl, and a corner with 1 Li. That count leaves out Rb.", "No moments survive from a start with parallel spins.", "The band gap is indirect, from a point near k = (0, 0.17, 0.5) to a point near k = (0.09, 0, 0.05). The least direct gap lies at a point near k = (0.47, 0, −0.2). Here k is in the reciprocal axes of the conventional cell."], "on_the_method": {"known_error": "On compounds with a large volume per atom in our tests, it missed measured formation enthalpies by 0.06 eV per atom and volumes by 1.7% on average. Its competing phases and elements may have used any of our builds. Put on one zero, their energies agreed within 0.13 meV per atom in nine of ten, but about one magnetic run in fifty ended in another state."}}, "run_times": {"relaxation_and_ground_state": ["The learned potential PET-MAD, first guess at the structure, which DFT may not use (12 atoms): 10 s on 4 vCPUs (AMD EPYC).", "Our DFT code, r²SCAN+rVV10 single point, 2 runs (12 atoms): 10 s (12 k-points) and 44 s (24 k-points, spin-polarised) on 4 vCPUs (Intel Xeon).", "Our DFT code, r²SCAN+rVV10 relaxation, 3 runs (12 atoms): from 4 s (24 k-points, 2 steps) to 11 s (24 k-points, 12 steps) on 16 vCPUs (AMD EPYC), summing to 21 s.", "Our DFT code, r²SCAN+rVV10 single point with band energies, 3 runs (12 atoms, 24 k-points): from 6 s (bands at 57 k-points) to 14 s (bands at 20 k-points) on 16 vCPUs, summing to 27 s.", "Our DFT code, r²SCAN+rVV10+SOC single point with band energies, 2 runs (12 atoms, 12 k-points): 11 s (bands at 16 k-points) and 31 s (with a search for the band edges over many further k-points) on 16 vCPUs.", "Together these used 28 vCPU-minutes."]}}